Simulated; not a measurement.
{"formula": "SrZnV2O7", "space_group": "P2_1/c", "property": "electric field gradients and quadrupole couplings", "method": {"name": "r²SCAN", "program": "dft", "known_error": "In our tests on 74 crystals, 83 quadrupole couplings of various elements lay typically 10% from the measured ones, and within 25% four times in five, though small ones can be far off."}, "notes": ["The gradients are for atoms at rest. Vzz is the tensor's principal value of largest size. A coupling is the size of eQVzz/h, for the isotope's tabulated quadrupole moment Q (Stone, IAEA, INDC(NDS)-0833, 2021). A site's number counts its element's sites in the structure's order.", "The remaining notes are on the crystal's structure and ground state.", "In our tests on thirteen oxides of pentavalent V, the gap in r²SCAN was from 13% narrower than the measured one to 30% wider, and more often wider."], "caution": "Some of these results are doubtful; see the notes after them.", "values": {"sites": {"Sr": {"Vzz_1e21_V_per_m2": -1.45, "asymmetry": 0.68, "isotope": "87Sr", "quadrupole_coupling_size_MHz": 10.7, "highest_NQR_line_MHz": 1.72}, "Zn": {"Vzz_1e21_V_per_m2": -3.4, "asymmetry": 0.76, "isotope": "67Zn", "quadrupole_coupling_size_MHz": 10.0, "highest_NQR_line_MHz": 2.76}, "V1": {"Vzz_1e21_V_per_m2": 4.14, "asymmetry": 0.97, "Vzz_axis": "at 82° to its shortest bond (to O)", "isotope": "51V", "quadrupole_coupling_size_MHz": 5.21, "highest_NQR_line_MHz": 1.0}, "V2": {"Vzz_1e21_V_per_m2": 5.78, "asymmetry": 0.37, "Vzz_axis": "at 63° to its shortest bond (to O)", "isotope": "51V", "quadrupole_coupling_size_MHz": 7.27, "highest_NQR_line_MHz": 1.54}, "O1": {"Vzz_1e21_V_per_m2": -3.84, "asymmetry": 0.65, "isotope": "17O", "quadrupole_coupling_size_MHz": 2.37, "highest_NQR_line_MHz": 0.666}, "O2": {"Vzz_1e21_V_per_m2": -3.2, "asymmetry": 0.72, "isotope": "17O", "quadrupole_coupling_size_MHz": 1.98, "highest_NQR_line_MHz": 0.549}, "O3": {"Vzz_1e21_V_per_m2": 3.69, "asymmetry": 0.71, "isotope": "17O", "quadrupole_coupling_size_MHz": 2.28, "highest_NQR_line_MHz": 0.634}, "O4": {"Vzz_1e21_V_per_m2": 4.26, "asymmetry": 0.91, "isotope": "17O", "quadrupole_coupling_size_MHz": 2.63, "highest_NQR_line_MHz": 0.706}, "O5": {"Vzz_1e21_V_per_m2": 3.53, "asymmetry": 0.52, "isotope": "17O", "quadrupole_coupling_size_MHz": 2.19, "highest_NQR_line_MHz": 0.626}, "O6": {"Vzz_1e21_V_per_m2": -1.47, "asymmetry": 0.41, "isotope": "17O", "quadrupole_coupling_size_MHz": 0.913, "highest_NQR_line_MHz": 0.265}, "O7": {"Vzz_1e21_V_per_m2": 4.63, "asymmetry": 0.85, "isotope": "17O", "quadrupole_coupling_size_MHz": 2.87, "highest_NQR_line_MHz": 0.777}}}, "structure": {"cell": {"a": 7.443, "b": 6.67, "c": 13.38, "beta": 117.52}, "sites": [["Sr", "4e", 0.2281, 0.1494, 0.4766], ["Zn", "4e", 0.2093, 0.1088, 0.7329], ["V", "4e", 0.2177, 0.6553, 0.4614], ["V", "4e", 0.3059, 0.5895, 0.7204], ["O", "4e", 0.0168, 0.6789, 0.9202], ["O", "4e", 0.1696, 0.6978, 0.1938], ["O", "4e", 0.2004, 0.0278, 0.8703], ["O", "4e", 0.2283, 0.0872, 0.2819], ["O", "4e", 0.2541, 0.5068, 0.5805], ["O", "4e", 0.4146, 0.698, 0.9927], ["O", "4e", 0.4416, 0.132, 0.6999]], "relaxed_in": "r²SCAN", "starting_structure": "a calculated one from the Materials Project"}, "ground_state": {"method": "r²SCAN", "program": "dft", "energy_above_hull_meV_per_atom": 0, "magnetic_order": "none"}, "notes_on_the_results": {"notes": ["By Löwdin's projections, V1's d orbitals hold 3.27 electrons, and dxy + dx²−y² − (dxz + dyz)/2 − dz² is +0.11, with z along the axis of Vzz; V2's d orbitals hold 3.25 electrons, and dxy + dx²−y² − (dxz + dyz)/2 − dz² is +0.18, with z along the axis of Vzz. These counts move charge from anions to cations, so they compare only between sites with like neighbours, and to about 0.03 electron. A positive imbalance makes Vzz more positive, but uneven p orbitals, which aren't counted, often outweigh it.", "Where the asymmetry is near 1, Vzz's sign and axis say little."]}, "run_times": {"this_property": ["r²SCAN single point with electric field gradients (44 atoms, 72 k-points): 28 s on 16 vCPUs (AMD EPYC).", "r²SCAN single point (44 atoms, 72 k-points): 32 s on 16 vCPUs (AMD EPYC).", "Together these used 16 vCPU-minutes."]}}